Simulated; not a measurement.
{"formula": "BaRhIn", "space_group": "Pnma", "property": "relaxed structure and formation energy", "method": {"name": "r²SCAN", "program": "dft", "known_error": "On alloys and other crystals with few anions or none in our tests, it missed measured formation enthalpies by 0.05 eV per atom and volumes by 1.5% on average. Its competing phases and elements may have used any of our builds. Put on one zero, their energies agreed within 0.13 meV per atom in nine of ten, but about one magnetic run in fifty ended in another state."}, "notes": ["A learned potential took the relaxation's first steps, and DFT finished it. No distortion of lower symmetry was looked for, except any that an order of spins or orbitals brings, so the crystal may be unstable against one.", "The hull is built from a list of measured and predicted phases of these elements, in the same method. Most of those were relaxed by a learned potential and then loosely by DFT, which in a few left the potential's cell as it was.", "In our tests the cohesive energies of 22 transition metals missed by 0.4 eV per atom on average, and a compound carries its elements' errors in proportion.", "The states at the Fermi level are averaged over about 0.1 eV.", "The formation energy is relative to bcc Ba, fcc Rh and tetragonal In."], "values": {"formation_energy_eV_per_atom": -0.477, "energy_above_hull_meV_per_atom": 30, "cohesive_energy_eV_per_atom": 3.77, "band_gap_eV": 0.0, "states_at_fermi_level_per_eV_per_atom": 0.51, "unenhanced_sommerfeld_coefficient_mJ_per_K2_per_mol_of_atoms": 1.21, "density_g_per_cm3": 7.61, "volume_Å3_per_atom": 25.81, "magnetic_order": "none", "dimensions_of_bonding": 3, "is_polar": false, "nearest_neighbours_Å": {"Rh–In": 2.79, "Ba–Rh": 3.17}, "neighbours": {"Ba": "5 Rh (2 at 3.17, 1 at 3.37 and 2 at 3.42 Å), 6 In at 3.47 to 3.69 Å and 2 Ba at 3.81 Å", "Rh": "4 In (1 at 2.79, 2 at 2.84 and 1 at 2.97 Å) and 5 Ba (2 at 3.17, 1 at 3.37 and 2 at 3.42 Å)", "In": "4 Rh (1 at 2.79, 2 at 2.84 and 1 at 2.97 Å), 2 In at 3.33 Å and 6 Ba at 3.47 to 3.69 Å [distorted cuboctahedron]"}, "lowest_mixture_of_other_formulas": [{"formula": "Ba3Rh4In4", "space_group": "I-43m", "share_of_atoms": 0.611, "formation_energy_eV_per_atom": -0.53, "structure_is_from": "OQMD"}, {"formula": "Ba2Rh2In", "space_group": "C2/c", "share_of_atoms": 0.278, "formation_energy_eV_per_atom": -0.418, "structure_is_from": "OQMD"}, {"formula": "BaIn", "space_group": "Cmcm", "share_of_atoms": 0.111, "formation_energy_eV_per_atom": -0.579, "structure_is_from": "the Materials Project"}], "energy_above_that_mixture_meV_per_atom": 27}, "structure": {"cell": {"a": 7.901, "b": 4.508, "c": 8.695}, "sites": [["Ba", "4c", 0.0269, 0.25, 0.1747], ["Rh", "4c", 0.294, 0.25, 0.8728], ["In", "4c", 0.1397, 0.25, 0.5618]], "relaxed_in": "r²SCAN", "before_relaxation": {"source": "a calculated one from the Alexandria database", "space_group": "Pnma", "cell": {"a": 7.955, "b": 4.583, "c": 8.742}, "sites": [["Ba", "4c", 0.0248, 0.25, 0.1765], ["Rh", "4c", 0.2943, 0.25, 0.8778], ["In", "4c", 0.1438, 0.25, 0.564]]}}, "notes_on_the_results": {"notes": ["The crystal lies 30 meV per atom above another structure of this formula, one from Alexandria in space group P2_1/c. That structure has a formation energy of −0.508 eV per atom and 29.6 Å³ per atom, and is listed with 12 atoms in its primitive cell. On its own mesh of k-points, that structure's gap is zero in r²SCAN.", "The relaxed crystal is itself among the listed phases, one built by analogy with a form of CaRhIn.", "No lower state came from starting with parallel or opposed spins."]}, "run_times": {"relaxation_and_ground_state": ["The learned potential PET-MAD, first guess at the structure, which DFT may not use (12 atoms): 12 s on 4 vCPUs (AMD EPYC).", "r²SCAN single point, 7 runs (12 atoms): from 19 s (108 k-points, light settings) to 59 s (108 k-points, spin-polarised, light settings) on 4 vCPUs (Intel Xeon), summing to 4.1 min.", "r²SCAN single point, 4 runs: from 5 s (12 atoms, 108 k-points, spin-polarised, light settings) to 22 s (24 atoms, 54 k-points, spin-polarised, light settings) on 16 vCPUs, summing to 52 s.", "r²SCAN relaxation (12 atoms, 144 k-points, 5 steps): 23 s on 16 vCPUs (Intel Xeon).", "r²SCAN single point with band energies (12 atoms, 160 k-points, bands at 156 k-points): 6 s on 16 vCPUs (AMD EPYC).", "Together these used 39 vCPU-minutes."]}}